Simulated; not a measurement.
{"formula": "Ca5MgIn6", "space_group": "Immm", "property": "electric field gradients and quadrupole couplings", "method": {"name": "r²SCAN", "program": "dft", "known_error": "In our tests on 74 crystals, 83 quadrupole couplings of various elements lay typically 10% from the measured ones, and within 25% four times in five, though small ones can be far off."}, "notes": ["The gradients are for atoms at rest. Vzz is the tensor's principal value of largest size. A coupling is the size of eQVzz/h, for the isotope's tabulated quadrupole moment Q (Stone, IAEA, INDC(NDS)-0833, 2021). A site's number counts its element's sites in the structure's order.", "Spin–orbit coupling is left out, which can move the gradients at and beside In. In our tests it moved some heavy elements' by next to nothing, and Bi's in Bi₂Se₃ by over half."], "caution": "Some of these results are doubtful; see the notes after them.", "structure": {"cell": {"a": 5.422, "b": 7.499, "c": 16.105}, "sites": [["Ca", "2a", 0, 0, 0], ["Ca", "4i", 0, 0, 0.321], ["Ca", "4j", 0.5, 0, 0.1614], ["Mg", "2d", 0.5, 0, 0.5], ["In", "4h", 0, 0.2173, 0.5], ["In", "8l", 0, 0.2751, 0.1577]], "relaxed_in": "r²SCAN", "starting_structure": "a calculated one from the Alexandria database"}, "values": {"sites": {"Ca1": {"Vzz_1e21_V_per_m2": 1.16, "asymmetry": 0.1, "isotope": "43Ca", "quadrupole_coupling_size_MHz": 1.14, "highest_NQR_line_MHz": 0.245}, "Ca2": {"Vzz_1e21_V_per_m2": -0.87, "asymmetry": 0.51, "isotope": "43Ca", "quadrupole_coupling_size_MHz": 0.86, "highest_NQR_line_MHz": 0.179}, "Ca3": {"Vzz_1e21_V_per_m2": 0.49, "asymmetry": 0.22, "isotope": "43Ca", "quadrupole_coupling_size_MHz": 0.485, "highest_NQR_line_MHz": 0.103}, "Mg": {"Vzz_1e21_V_per_m2": -0.48, "asymmetry": 0.88, "isotope": "25Mg", "quadrupole_coupling_size_MHz": 2.3, "highest_NQR_line_MHz": 0.621}, "In1": {"Vzz_1e21_V_per_m2": 5.07, "asymmetry": 0.84, "Vzz_axis": "along a", "isotope": "115In", "quadrupole_coupling_size_MHz": 94.7, "highest_NQR_line_MHz": 14.8}, "In2": {"Vzz_1e21_V_per_m2": 2.24, "asymmetry": 0.69, "Vzz_axis": "along its bonds to Ca and Mg", "isotope": "115In", "quadrupole_coupling_size_MHz": 41.9, "highest_NQR_line_MHz": 6.7}}}, "ground_state": {"method": "r²SCAN", "program": "dft", "energy_above_hull_meV_per_atom": 31, "magnetic_order": "none"}, "notes_on_the_results": {"notes": ["At In2, a coarser mesh of k-points changes the gradient by 8%.", "By Löwdin's projections, In1's p orbital along the axis of Vzz holds 0.78 electrons, and the two across it 0.81 each on average; In2's p orbital along the axis of Vzz holds 0.82 electrons, and the two across it 0.82 each on average. These counts move charge from anions to cations, so they compare only between sites with like neighbours, and to about 0.03 electron. In our tests an imbalance of under 0.2 electron followed the gradient poorly.", "At Ca1, Ca2, Ca3 and Mg, a coarser mesh of k-points may change the gradient by up to a quarter, or by 0.04 × 10²¹ V/m² where it is small.", "Where the asymmetry is near 1, Vzz's sign and axis say little."]}, "run_times": {"this_property": ["r²SCAN single point with electric field gradients (12 atoms, 576 k-points): 16 s on 16 vCPUs (AMD EPYC).", "r²SCAN single point with electric field gradients (12 atoms, 243 k-points): 24 s on 4 vCPUs (AMD EPYC).", "r²SCAN single point (12 atoms, 243 k-points): 34 s on 4 vCPUs (AMD EPYC).", "Together these used 8.1 vCPU-minutes."]}}